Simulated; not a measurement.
{"formula": "Sr3Ag3Au2", "space_group": "Cmcm", "property": "relaxed structure and formation energy", "method": {"name": "r²SCAN", "program": "dft", "known_error": "On alloys and other crystals with few anions or none in our tests, it missed measured formation enthalpies by 0.05 eV per atom and volumes by 1.5% on average. Its competing phases and elements may have used any of our builds. Put on one zero, their energies agreed within 0.13 meV per atom in nine of ten, but about one magnetic run in fifty ended in another state."}, "notes": ["A learned potential took the relaxation's first steps, and DFT finished it. No distortion of lower symmetry was looked for, except any that an order of spins or orbitals brings, so the crystal may be unstable against one.", "The values with spin–orbit coupling rest on a further run, with no atom moved. All the others leave it out.", "The hull is built from a list of measured and predicted phases of these elements, in the same method. Most of those were relaxed by a learned potential and then loosely by DFT, which in a few left the potential's cell as it was.", "In our tests the cohesive energies of 22 transition metals missed by 0.4 eV per atom on average, and a compound carries its elements' errors in proportion.", "The states at the Fermi level are averaged over about 0.1 eV.", "A label such as Sr1 counts that element's sites, in the structure's order.", "The formation energy is relative to fcc Sr (ferromagnetic in r²SCAN, unlike the real metal; the moments lower that metal by about 8 meV per Sr atom), fcc Ag and fcc Au.", "Our list of phases has no other structure of this formula, so none was compared."], "values": {"formation_energy_eV_per_atom": -0.503, "energy_above_hull_meV_per_atom": 26, "cohesive_energy_eV_per_atom": 3.11, "band_gap_eV": 0.0, "states_at_fermi_level_per_eV_per_atom": 0.37, "unenhanced_sommerfeld_coefficient_mJ_per_K2_per_mol_of_atoms": 0.88, "density_g_per_cm3": 7.6, "volume_Å3_per_atom": 26.78, "magnetic_order": "none", "formation_energy_with_spin_orbit_eV_per_atom": -0.501, "band_gap_with_spin_orbit_eV": 0.0, "states_at_fermi_level_with_spin_orbit_per_eV_per_atom": 0.38, "dimensions_of_bonding": 3, "is_polar": false, "nearest_neighbours_Å": {"Ag–Au": 2.78, "Sr–Ag": 3.25}, "neighbours": {"Sr1": "5 Ag (1 at 3.26, 2 at 3.33 and 2 at 3.44 Å), 4 Au at 3.38 Å and 2 Sr at 3.94 Å", "Sr2": "7 Ag (2 at 3.25, 1 at 3.43 and 4 at 3.46 Å), 4 Au (2 at 3.28, 1 at 3.34 and 1 at 3.55 Å) and 2 Sr at 3.90 and 3.94 Å", "Ag1": "2 Au at 2.80 Å (111° apart) and 7 Sr (1 at 3.26, 2 at 3.33 and 4 at 3.46 Å)", "Ag2": "3 Au (2 at 2.78 and 1 at 3.20 Å), 1 Ag at 2.80 Å and 6 Sr at 3.25 to 3.46 Å", "Au": "4 Ag (2 at 2.78, 1 at 2.80 and 1 at 3.20 Å) and 6 Sr at 3.28 to 3.55 Å"}, "lowest_mixture_of_other_formulas": [{"formula": "SrAg2", "space_group": "Imma", "share_of_atoms": 0.375, "formation_energy_eV_per_atom": -0.287, "structure_is_from": "the Materials Project"}, {"formula": "SrAgAu", "space_group": "Pnma", "share_of_atoms": 0.375, "formation_energy_eV_per_atom": -0.576, "structure_is_by_analogy": true}, {"formula": "SrAu", "space_group": "P2_1/m", "share_of_atoms": 0.25, "formation_energy_eV_per_atom": -0.822, "structure_is_from": "the Materials Project"}], "energy_above_that_mixture_meV_per_atom": 26}, "structure": {"cell": {"a": 4.683, "b": 11.266, "c": 16.242}, "sites": [["Sr", "4c", 0, 0.1289, 0.25], ["Sr", "8f", 0, 0.4028, 0.0994], ["Ag", "4c", 0, 0.8394, 0.25], ["Ag", "8f", 0, 0.111, 0.0386], ["Au", "8f", 0, 0.3013, 0.6077]], "relaxed_in": "r²SCAN", "before_relaxation": {"source": "a calculated one from the Alexandria database", "space_group": "Cmcm", "cell": {"a": 4.711, "b": 11.437, "c": 16.372}, "sites": [["Sr", "4c", 0, 0.1312, 0.25], ["Sr", "8f", 0, 0.4024, 0.099], ["Ag", "4c", 0, 0.8442, 0.25], ["Ag", "8f", 0, 0.1092, 0.0401], ["Au", "8f", 0, 0.3015, 0.6094]]}}, "notes_on_the_results": {"notes": ["No lower state came from starting with parallel or opposed spins."]}, "run_times": {"relaxation_and_ground_state": ["The learned potential PET-MAD, first guess at the structure, which DFT may not use (16 atoms): 13 s on 4 vCPUs (Intel Xeon).", "r²SCAN single point, 2 runs (16 atoms): 17 s (96 k-points, light settings) and 47 s (24 k-points, spin-polarised) on 4 vCPUs (AMD EPYC).", "r²SCAN single point, 9 runs: from 15 s (16 atoms, 96 k-points, spin-polarised, light settings) to 90 s (32 atoms, 48 k-points, spin-polarised, light settings) on 16 vCPUs, summing to 4.7 min.", "r²SCAN relaxation (16 atoms, 96 k-points, 6 steps): 21 s on 16 vCPUs (AMD EPYC).", "r²SCAN single point with band energies (16 atoms, 120 k-points, bands at 112 k-points): 1.8 min on 16 vCPUs (Intel Xeon).", "r²SCAN single point with density of states (16 atoms, 54 k-points, 432-point k-mesh for the density of states): 24 s on 16 vCPUs (AMD EPYC).", "r²SCAN+SOC single point with density of states (16 atoms, 54 k-points, 432-point k-mesh for the density of states): 65 s on 16 vCPUs (AMD EPYC).", "Together these used 2.3 vCPU-hours."]}}